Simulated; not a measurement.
{"formula": "Cs2LiTaSe4", "space_group": "Fddd", "property": "orbital make-up of the electronic states", "method": {"name": "r²SCAN+rVV10, with Löwdin's projections of the states", "program": "our DFT code", "known_error": "In our tests on 61 crystals, our DFT code and VASP agreed within 0.05 eV on a centre and 1 point on a share nine times in ten, but another choice of orbitals often changes a share by 10 to 60% of itself, and typically moves a centre by 0.1 eV, or by 0.3 for an early metal's d and 0.7 for a metal's p."}, "notes": ["Our DFT code projects the states on free atoms' orbitals, made orthogonal by Löwdin's method, and our own script averages over energy, so counts and shares are approximate.", "A shell's centre is the mean energy of the middle 80% of its filled states, over all its element's atoms, and its marks are the means around their 10% and 90% points. Its count includes its share of the bonds, so a formally empty shell has one too.", "Energies are from the valence-band top, and states are counted down to −17 eV. A shell may have gaps between its marks, so its centre is a mean and needn't be a level. Weight in a distant band can pull a mark far out, and the centre too.", "The shares of the highest filled and the lowest empty state are means over any states that are degenerate with them. Those within 0.3 eV can differ, since a flatter band nearby can outweigh that state.", "The rest of the states lies in shells that aren't named, such as most elements' outer s, or in no orbital, as between the atoms. Most metals' empty p shells aren't projected on, so their neighbours' counts and shares take in part of that weight.", "The empty d shell of Cs isn't projected on, so the other atoms' shares take in part of that weight.", "These states are calculated without spin–orbit coupling, which would split Cs 5p, Se 4p and Ta 5d.", "The remaining notes are on the crystal's structure and ground state.", "The gap in r²SCAN+rVV10 is typically 20 to 30% too narrow, by our tests."], "structure": {"origin_choice": 2, "cell": {"a": 6.191, "b": 14.161, "c": 25.231}, "sites": [["Cs", "16g", 0.125, 0.125, 0.4465], ["Li", "8a", 0.125, 0.125, 0.125], ["Ta", "8b", 0.125, 0.125, 0.625], ["Se", "32h", 0.1041, 0.2785, 0.9292]], "relaxed_in": "r²SCAN+rVV10", "starting_structure": "a calculated one, made by putting other elements into a structure from the Materials Project or the Crystallography Open Database and relaxing it with the learned potential PET-OMat"}, "values": {"filled_shells": {"Cs 5p": {"electrons_per_atom": 6.0, "centre_eV": -7.68, "lower_mark_eV": -7.8, "upper_mark_eV": -7.6}, "Ta 5d": {"electrons_per_atom": 3.7, "centre_eV": null, "lower_mark_eV": null, "upper_mark_eV": -1.7}, "Se 4p": {"electrons_per_atom": 4.8, "centre_eV": -1.47, "lower_mark_eV": -2.6, "upper_mark_eV": -0.3}}, "shares_within_0.3_eV_of_the_valence_band_top_percent": {"Se 4p": 97, "Ta 5d": 1, "the rest": 2}, "shares_within_0.3_eV_of_the_conduction_band_bottom_percent": {"Ta 5d": 62, "Se 4p": 22, "the rest": 16}, "shares_of_the_highest_filled_state_percent": {"Se 4p": 99, "the rest": 1}, "shares_of_the_lowest_empty_state_percent": {"Ta 5d": 64, "Se 4p": 18, "the rest": 17}}, "ground_state": {"method": "r²SCAN+rVV10", "program": "our DFT code", "energy_above_hull_meV_per_atom": 0, "magnetic_order": "none"}, "notes_on_the_results": {"notes": ["Part of Ta 5d lies far down, among the s bands, which pull its lower mark down to −7.2 eV, and can pull its centre too, which comes out at −2.11 eV, so neither is given as a value.", "The highest energy at which Cs 5p holds most of the states is −7.53 eV, and the next band begins 4.30 eV above that."]}, "run_times": {"this_property": ["Our DFT code, r²SCAN+rVV10 single point with density of states (16 atoms, 5×5×5 k-mesh, 10×10×10 k-mesh for the density of states): 94 s on 16 vCPUs (Intel Xeon)."]}}